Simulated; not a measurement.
{"formula": "YSc2Mg", "space_group": "P4mm", "property": "optical response and colour of a metal", "method": {"name": "r²SCAN", "program": "dft", "known_error": "In our tests on 21 metals, its reflectance near 633 nm missed the measured one by 4 percentage points in the median, but by 19 to 28 in copper, TiN and AuAl₂, and in an earlier test by 38 in VN."}, "notes": ["The spectrum is that of independent particles, without local fields or spin–orbit coupling. The free electrons' damping isn't calculated, but taken as 0.1 eV. The transitions between bands are smeared by 0.1 eV, and their lifetimes, which would smooth peaks and dips, are left out.", "A reflectance is a flat surface's at normal incidence, and the colour is that of its mirror reflection in daylight. They and ε are means over polarisations. The film is free-standing and has that mean ε, and the sunlight is AM1.5G. The sphere is far smaller than the wavelength, and a value for a range is a mean over photon energy. The dip is the lowest clear local minimum from 390 to 750 nm, and its place is only rough.", "These are the figures of the magnetic order that is given, and can change much with that order. The plasma energy and colour can be far off if the moments are false.", "The lowest plasmon is taken as the first energy at which ε₁ rises through zero with an ε₂ under 2, or under 5 if that zero is sharp. The strongest peak of energy loss can lie far higher. Over 8 eV ε₁ often grazes zero, so the plasmon can be many eV wide, and another zero could have counted. Its energy hasn't been tested against measurement.", "The remaining notes are on the crystal's structure and ground state.", "r²SCAN can give a metal moments that are too large, or that the real one lacks, and can choose the wrong order."], "caution": "The crystal's structure or ground state is in some doubt; see the notes after the results.", "values": {"unscreened_plasma_energy_of_free_electrons_eV": 2.33, "least_unscreened_plasma_energy_over_polarisations_eV": 1.58, "polarisation_of_plasmon_and_onset": "across c", "lowest_plasmon_eV": 12.2, "interband_onset_eV": null, "reflectance_percent": {"450 nm": 50, "550 nm": 54, "633 nm": 51, "650 nm": 50}, "permittivity_at_633_nm": {"ε1": -0.28, "ε2": 17}, "dip_in_reflectance": {"wavelength_nm": 670, "reflectance_percent": 50}, "interband_ε2": {"0.5 eV": 57, "0.75 eV": 43, "1 eV": 33, "1.25 eV": 28, "1.5 eV": 20, "2 eV": 17, "3 eV": 8.9, "5 eV": 4.4}, "plasmonic_quality_−ε1/ε2_at_633_nm": 0.02, "colour_CIELAB": {"L*": 78, "a*": -3, "b*": 2, "C*": 4}, "sunlight_absorbed_by_an_opaque_piece_percent": 43, "daylight_through_a_10_nm_film_percent": 29, "width_of_hyperbolic_range_eV": 0.0, "absorption_of_a_small_sphere_in_water_um2_per_um3": {"400 to 700 nm": 22, "700 to 1350 nm": 6.7}, "mean_interband_ε2_from_800_to_2500_nm": 34}, "structure": {"cell": {"a": 3.543, "c": 8.425}, "sites": [["Y", "1a", 0, 0, 0], ["Sc", "1a", 0, 0, 0.4955], ["Sc", "1b", 0.5, 0.5, 0.7293], ["Mg", "1b", 0.5, 0.5, 0.2674]], "relaxed_in": "r²SCAN", "starting_structure": "a calculated one from the Alexandria database"}, "ground_state": {"method": "r²SCAN", "program": "dft", "energy_above_hull_meV_per_atom": 54, "magnetic_order": "ferrimagnetic", "kind_of_order_is_decided_in_this_method": false}, "notes_on_the_results": {"notes": ["The free electrons' plasma energy is 2.33 eV (2.6 across c and 1.6 along c). The plasmon is given for light polarised across c, where the crystal conducts best. That polarisation's ε₁ first rises through zero at 1.84 eV, but with an ε₂ of 16 that is too damped to count as a plasmon. The lowest zero that is sharp, or has little loss, is the plasmon at 12.20 eV.", "Up to 8 eV, the mean ε₂ of the transitions between bands has a local peak of 5.4 at 5.4 eV. For light polarised across c, the ε₂ of the transitions between bands is already over 1 at 0.3 eV, the lowest energy that is looked at, so no onset is given. A clear window, in which it stays under 1 just above the plasmon, is looked for only where the plasmon lies under 5 eV.", "At 633 nm, depending on the polarisation, it reflects 52% across c and 49% along c, a contrast of 3 points.", "Between 0.5 and 5 eV, a small sphere of it in water absorbs with its most prominent peak at 4.64 eV, where its cross-section for each volume is 98 μm² per μm³ and ε is −1.8 + 4.2i. The sphere's plasmon needs ε₁ near −3.5 and a small ε₂.", "From 0.3 eV, the lowest energy that is looked at, to 0.95 eV, ε₁ is negative for one polarisation and positive for another, and that is the widest of several such stretches. But to count as hyperbolic it has to be larger in size than ε₂ in both, and no such range is 0.05 eV wide. Within that stretch it comes nearest at 0.51 eV, where ε is −18 + 61i across c and 17 + 57i along c.", "The remaining notes are on the crystal's structure and ground state.", "The magnetic order is undecided, since the lowest states are too close to rank with confidence."]}, "run_times": {"this_property": ["r²SCAN single point with independent-particle optics (4 atoms, 2,048 k-points, 1,024-point k-mesh for the optics, 68 bands, k·p interpolation between the k-points, spin-polarised): 2.0 min on 4 vCPUs (AMD EPYC)."]}}